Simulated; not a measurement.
{"property": "core-level binding energies and their shifts (XPS)", "surface": "bare Cu(111)", "species": "SOCl2 (thionyl chloride), after a reaction on the surface. It is split into OS (bonded to the surface's Cu) and 2 × Cl (bonded to the surface's Cu). Within the adsorbate 2 S–Cl bonds opened.", "structure_from": "r²SCAN+rVV10 in our DFT code relaxed it, after a search with a learned potential. That search was for the whole adsorbate and met this product on the way, so other products may lie lower, and the barrier to it wasn't calculated. In that functional it lies at -4.45 eV from the clean slab and the free adsorbate.", "series": ["Core levels of the products of the adsorption of chlorinating gases on bare Cu(111), changing the gas", "Core levels of the products of the adsorption of compounds of S on bare Cu(111), changing the ligands", "Core levels of the products of the adsorption of SOCl2 on the close-packed faces of bare metals, changing the metal", "Core levels of the products of the adsorption of SOCl2 on the metals, nitrides and oxides that meet in selective deposition, changing the surface"], "slab": "The slab was cut from the bulk crystal, with 4 atomic layers. The lowest 2 are held at the bulk's places. Here its cell has 64 Cu, S, O and 2 Cl in all, on 0.88 nm², which makes 1.14 of the added species per nm².", "definition": "A binding energy is the energy that takes one electron out of that atom's core shell, with the other electrons relaxed and the nuclei held, as in the main line of an X-ray photoelectron spectrum (XPS). It counts from the Fermi level. For a shift from a gas, the clean face's work function is added. A shift is this line less the other, so that a positive one is a higher binding energy. Its initial-state part is the change in the depth of the shell's Kohn–Sham level without a hole, and its final-state part is the rest, which is negative where the hole is better screened. Satellites, multiplets and vibrations are left out.", "method": "Plane-wave PAW DFT in VASP 6.6.1, in r²SCAN, RPBE and PBEsol, all on that one structure, with a cutoff of 450 eV, real-space projectors, Gaussian smearing of 0.15 eV, a shifted 4×4 mesh, and the Coulomb kernel cut off across the vacuum. The PAW files are Cu, S_GW, O and Cl_GW. Each energy is the difference of two self-consistent total energies, with and without the hole (ΔSCF). The hole is spherical and has no spin, and the rest of the core is frozen. The runs have no spin. The electron goes to the Fermi level. Our own classical correction, for a charge and its mirror image with the calculated dipole, takes out the repulsion of the hole's periodic images. Charges are Bader's, from critic2, and count the hole's own. They're only a rough guide to a shift, since a hole makes its atom's basin swell, and the border between two atoms of one element moves easily. So a species' gain of Bader electrons overstates what the hole draws from the slab, most of all where its atom is bonded to the surface. A bond here is a distance within about 0.4 Å of the sum of two covalent radii.", "scale": "The calculation gives only differences, so each functional is made to match one measured line of each element, which no shift depends on: Cl 2p3/2 at 207.39 eV in HCl gas (as given by Beach, 1985); S 2p3/2 at 170.2 eV in H2S gas (as given by Jolly, 1980); O 1s at 539.9 eV in H2O gas (as given by Ozaki et al., 2016); Cu 2p3/2 at 932.7 eV from the Fermi level in copper (as given by the X-Ray Data Booklet).", "known_errors": "Our lab check was on faces of metals, clean and with atoms or small molecules. r²SCAN missed 19 measured shifts of the substrate's own top atoms by 0.07 eV on average, or 20% of their mean size (RPBE by 0.06 eV and PBEsol by 0.06 eV), and by 0.1 at most, and had the right sign in 15 of the 15 of 0.2 eV or more. It missed 34 binding energies by 0.20 eV on average, or 0.05% (RPBE by 0.26 eV and PBEsol by 0.27 eV), and by 0.7 at most. In a change of those from one species or surface to another it missed by 0.29 eV, or 23% of the changes' mean size. That met our own marks. On the molecules by which we chose the PAW files, r²SCAN's shifts differed on average from those of all-electron PySCF, whose whole core relaxes, by 0.09 eV for Cl (3%; 7 molecules; 0.03 eV in the final-state part alone), 0.29 eV for S (6%; 6 molecules; 0.05 eV in the final-state part alone), 0.03 eV for O (2%; 8 molecules; 0.05 eV in the final-state part alone) and 0.09 eV for Cu (16%; 3 molecules; 0.10 eV in the final-state part alone). In tests on Al, Cu or Ru, a line moved by 0.02 eV on average and 0.07 at most with the holes twice as far apart, at the same coverage (6 holes, in PBEsol); by 0.01 eV on average and 0.02 at most with a finer k-mesh (6 holes, in PBEsol); by 0.04 eV on average and 0.14 at most with a cutoff of 600 eV and exact projectors (6 holes, in r²SCAN). At the top of a tall species the holes' distance moved one by 0.11 eV. No thicker slab of a metal was tested. No shift of a surface species from a free molecule was checked against measurements, and such a one also has the error of the face's vacuum level. The lines are for this coverage, and include the field of the species in the other cells. In three PBEsol tests outside metals, a quarter of the coverage moved a line by 0.14 to 0.37 eV, or 14 to 27% of the species' change to the vacuum level. A line also depends on its structure: bonds 0.02 Å shorter moved one molecule's Hf 4f by 0.22 eV.", "substrate": {"about": "Its own lines are of a hole in a supercell of 64 atoms of the bulk crystal, at the slab's calculated lattice. The scales' crystals have lattices of their own, so even a pure metal's line can differ a little from the one that sets its scale.", "binding_energy_eV": {"Cu 2p3/2": {"r²SCAN": 932.8, "RPBE": 932.81, "PBEsol": 932.81}}, "clean_face's_work_function_eV": {"r²SCAN": 4.85, "RPBE": 4.61, "PBEsol": 4.92}, "work_function_with_the_species_in_r²SCAN_eV": 5.4}, "lines": [{"line": "Cl 2p3/2", "atom": "Cl1", "which_is": "Cl, bonded to 3 Cu of the surface", "atoms_like_it_with_itself": 2, "bond_lengths_ang": {"surface Cu": [2.34, 2.35, 2.37]}, "height_over_the_clean_face's_outermost_heavy_atom_ang": 1.9, "binding_energy_eV": {"r²SCAN": 198.25, "RPBE": 198.33, "PBEsol": 198.35}, "shifts": [{"from": "free SOCl2's Cl bonded to S", "eV": {"r²SCAN": -3.32, "RPBE": -3.38, "PBEsol": -3.15}, "initial-state_part_in_r²SCAN_eV": -0.55, "final-state_part_in_r²SCAN_eV": -2.77}], "in_r²SCAN": {"bader_charge_without_and_with_the_hole_e": [-0.52, -0.01], "species'_gain_of_bader_electrons_with_the_hole": 0.58, "range_of_the_like_atoms'_initial-state_shifts_from_this_one_eV": [0.0, 0.06], "correction_for_the_hole's_images_already_included_eV": -0.01}}, {"line": "S 2p3/2", "atom": "S2", "which_is": "S in OS, bonded to O, and to 2 Cu of the surface", "atoms_like_it_with_itself": 1, "bond_lengths_ang": {"O": [1.6], "surface Cu": [2.23, 2.23]}, "height_over_the_clean_face's_outermost_heavy_atom_ang": 1.8, "binding_energy_eV": {"r²SCAN": 162.19, "RPBE": 162.29, "PBEsol": 162.39}, "shifts": [{"from": "free SOCl2's S bonded to O and 2 Cl", "eV": {"r²SCAN": -7.35, "RPBE": -7.18, "PBEsol": -6.85}, "initial-state_part_in_r²SCAN_eV": -3.43, "final-state_part_in_r²SCAN_eV": -3.92}], "in_r²SCAN": {"bader_charge_without_and_with_the_hole_e": [0.42, 0.2], "species'_gain_of_bader_electrons_with_the_hole": 0.94, "correction_for_the_hole's_images_already_included_eV": 0.0}}, {"line": "O 1s", "atom": "O3", "which_is": "O in OS, bonded to S, and to Cu of the surface", "atoms_like_it_with_itself": 1, "bond_lengths_ang": {"S": [1.6], "surface Cu": [1.94]}, "height_over_the_clean_face's_outermost_heavy_atom_ang": 2.0, "binding_energy_eV": {"r²SCAN": 529.44, "RPBE": 529.51, "PBEsol": 529.68}, "shifts": [{"from": "free SOCl2's O bonded to S", "eV": {"r²SCAN": -4.85, "RPBE": -4.89, "PBEsol": -4.59}, "initial-state_part_in_r²SCAN_eV": -1.2, "final-state_part_in_r²SCAN_eV": -3.65}], "in_r²SCAN": {"bader_charge_without_and_with_the_hole_e": [-1.08, -0.74], "species'_gain_of_bader_electrons_with_the_hole": 0.82, "correction_for_the_hole's_images_already_included_eV": 0.0}}, {"line": "Cu 2p3/2", "atom": "Cu4", "which_is": "surface Cu bonded to 9 Cu, and to Cl of the species", "atoms_like_it_with_itself": 6, "bond_lengths_ang": {"Cu": "2.47 to 2.57", "species Cl": [2.33]}, "height_over_the_clean_face's_outermost_heavy_atom_ang": 0.0, "binding_energy_eV": {"r²SCAN": 932.63, "RPBE": 932.62, "PBEsol": 932.63}, "shifts": [{"from": "the substrate's own line", "eV": {"r²SCAN": -0.18, "RPBE": -0.19, "PBEsol": -0.18}, "initial-state_part_in_r²SCAN_eV": -0.37, "final-state_part_in_r²SCAN_eV": 0.19}], "in_r²SCAN": {"bader_charge_without_and_with_the_hole_e": [0.17, 0.68], "range_of_the_like_atoms'_initial-state_shifts_from_this_one_eV": [-0.07, 0.05], "correction_for_the_hole's_images_already_included_eV": 0.0}}, {"line": "Cu 2p3/2", "atom": "Cu5", "which_is": "surface Cu bonded to 9 Cu, and to O of the species", "atoms_like_it_with_itself": 1, "bond_lengths_ang": {"Cu": "2.47 to 2.66", "species O": [1.94]}, "height_over_the_clean_face's_outermost_heavy_atom_ang": 0.1, "binding_energy_eV": {"r²SCAN": 932.48, "RPBE": 932.5, "PBEsol": 932.52}, "shifts": [{"from": "the substrate's own line", "eV": {"r²SCAN": -0.32, "RPBE": -0.31, "PBEsol": -0.29}, "initial-state_part_in_r²SCAN_eV": -0.11, "final-state_part_in_r²SCAN_eV": -0.21}], "in_r²SCAN": {"bader_charge_without_and_with_the_hole_e": [0.24, 0.73], "correction_for_the_hole's_images_already_included_eV": 0.0}}, {"line": "Cu 2p3/2", "atom": "Cu6", "which_is": "surface Cu bonded to 9 Cu, and to S of the species", "atoms_like_it_with_itself": 2, "bond_lengths_ang": {"Cu": "2.47 to 2.66", "species S": [2.23]}, "height_over_the_clean_face's_outermost_heavy_atom_ang": 0.0, "binding_energy_eV": {"r²SCAN": 932.85, "RPBE": 932.86, "PBEsol": 932.87}, "shifts": [{"from": "the substrate's own line", "eV": {"r²SCAN": 0.04, "RPBE": 0.05, "PBEsol": 0.06}, "initial-state_part_in_r²SCAN_eV": 0.11, "final-state_part_in_r²SCAN_eV": -0.07}], "in_r²SCAN": {"bader_charge_without_and_with_the_hole_e": [0.1, 0.59], "range_of_the_like_atoms'_initial-state_shifts_from_this_one_eV": [0.0, 0.07], "correction_for_the_hole's_images_already_included_eV": 0.0}}], "agreement_of_the_functionals": {"shifts_whose_sign_they_agree_on": 5, "shifts_whose_sign_they_disagree_on": 0, "other_shifts_within_0.1_eV_of_zero_in_one_or_more": 1, "their_mean_span": "0.18 eV, or 7% of the shifts' mean size"}, "clean_face's_top_atoms'_binding_energies_in_r²SCAN_eV": ["Cu bonded to 9 Cu, 0.0 Å deep: 932.48", "Cu bonded to 12 Cu, 2.0 Å deep: 932.77"], "structure": {"about": "In Å, with z along the outward normal. The atoms with lines are numbered, and the rest of the species and the slab's nearest atoms follow.", "cell_ang": [[10.07, 0.0, 0.0], [-5.035, 8.721, 0.0], [0.0, 0.0, 19.0]], "atoms": ["Cl1 0.00 0.00 0.00", "S2 7.10 2.64 -0.03", "O3 8.53 3.36 0.10", "Cu4 5.00 1.45 -1.85", "Cu5 8.85 3.67 -1.79", "Cu6 7.47 1.39 -1.84", "Cl 3.78 0.75 0.01", "Cu 6.22 3.66 -1.80", "Cu -0.01 1.47 -1.82", "Cu 1.23 -0.78 -1.84", "Cu 3.76 -0.78 -1.81", "Cu 2.48 1.49 -1.83", "Cu -1.31 -0.77 -1.81", "Cu 7.54 0.00 -3.87", "Cu 10.06 5.82 -1.88", "Cu 11.32 3.66 -1.89", "Cu 6.26 2.17 -3.87", "Cu 6.27 -0.78 -1.90", "Cu 3.75 2.16 -3.89", "Cu 10.02 4.34 -3.89", "Cu 5.01 -0.01 -3.89", "Cu 7.53 5.81 -1.89", "Cu 8.79 2.17 -3.86", "Cu 7.54 4.33 -3.88", "Cu 3.73 3.67 -1.90", "Cu 5.00 5.79 -1.89", "Cu 2.49 -0.01 -3.86", "Cu 5.03 4.34 -3.89", "Cu 1.24 2.16 -3.86", "Cu 8.79 6.55 -3.87", "Cu -0.02 -0.01 -3.88"]}, "run_times": ["the ground state of a slab in VASP, in PBEsol and then RPBE and then r²SCAN (68 atoms): 2,326 s on 16 vCPUs (AMD EPYC).", "a core hole of a slab in VASP, in PBEsol and then RPBE and then r²SCAN, 6 runs (68 atoms): 1,399 to 1,832 s each on 16 vCPUs (AMD EPYC, Intel Xeon)."]}